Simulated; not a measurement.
{"formula": "PuHSe", "space_group": "P-6m2", "property": "magnetic ground state among collinear orders", "method": {"name": "r²SCAN", "program": "dft", "known_error": "On compounds of Ce, Yb and the actinides in our tests, it told rightly whether a magnet has a net moment or is an antiferromagnet in 29 of 41, and gave moments to 30 of 43 that have no magnetic order."}, "notes": ["The moments are spins alone, and a site's is that within a sphere whose radius is about 0.4 of its atom's shortest bond.", "The values with spin–orbit coupling rest on a further run, with no atom moved and the spins started along c. All the others leave it out. A small change in an actinide's spin doesn't show that the coupling matters little.", "The polarisation is averaged over about 0.1 eV.", "A partly filled 5f shell has several states in r²SCAN, and a calculation can end in one that is up to 0.1 eV per atom above the lowest, with another gap and another ranking of the magnetic orders. In our tests, r²SCAN's volumes for metals with moments on plutonium ran from 6% too small to 10% too large.", "The moments on plutonium are the spins alone, without the orbital moment, which opposes the spin and is usually as large or larger. The real moments on plutonium, and their order, may be quite different, and in many such metals they vanish. With five 5f electrons plutonium's real moment is about 1 μB at most, and with six it is zero, so a larger spin here doesn't mean a larger real moment.", "r²SCAN can give a metal moments that are too large, or that the real one lacks, and can choose the wrong order."], "caution": "Some of these results are doubtful; see the notes after them.", "values": {"magnetic_order": "ferromagnetic", "kind_of_order_is_decided_in_this_method": false, "net_moment_μB_per_formula_unit": 5.0, "magnetisation_T": 1.09, "site_moments_μB": {"Pu": 4.28, "Se": -0.08}, "spin_polarisation_at_fermi_level_percent": 100, "whole_band_gap_of_the_insulating_spin_eV": 2.69, "with_spin_orbit": {"sizes_of_spin_moments_μB": {"Pu": 4.1}, "net_spin_moment_μB_per_formula_unit": 4.83}, "without_it_on_the_same_k_points": {"sizes_of_spin_moments_μB": {"Pu": 4.28}, "net_spin_moment_μB_per_formula_unit": 5.0}, "list_of_orders_from_another_structure_or_filling": [{"order": "spins opposed in 2/3 of the Pu–Pu pairs at 3.90 Å, all at 4.01 Å, 1/3 at 5.60 Å and 2/3 at 6.76 Å", "energy_meV_per_magnetic_atom": -47}, {"order": "spins opposed in 2/3 of the Pu–Pu pairs at 3.90 Å, none at 4.01 Å, 2/3 at 5.60 Å and 2/3 at 6.76 Å", "energy_meV_per_magnetic_atom": -36}, {"order": "spins opposed in 2/3 of the Pu–Pu pairs at 3.90 Å, all at 4.01 Å, 1/3 at 5.60 Å and 1/3 at 6.76 Å", "energy_meV_per_magnetic_atom": -30}, {"order": "spins opposed in 2/3 of the Pu–Pu pairs at 3.90 Å, none at 4.01 Å, 2/3 at 5.60 Å and 1/3 at 6.76 Å", "energy_meV_per_magnetic_atom": -23}, {"order": "parallel spins", "energy_meV_per_magnetic_atom": 0}]}, "structure": {"cell": {"a": 3.927, "c": 3.997}, "sites": [["Pu", "1a", 0, 0, 0], ["H", "1c", "1/3", "2/3", 0], ["Se", "1f", "2/3", "1/3", 0.5]], "relaxed_in": "r²SCAN", "starting_structure": "a calculated one from the Alexandria database"}, "ground_state": {"method": "r²SCAN", "program": "dft", "energy_above_hull_meV_per_atom": 0}, "notes_on_the_results": {"notes": ["By their coarse meshes of k-points, the list's energies can be several meV off.", "The magnetic order is undecided, since an order that lay near or below parallel spins in rougher runs has no final run on this structure. The values are for the lowest that has one.", "This is the lowest state found from six collinear starts. The list's distances and energies, per Pu, are from rougher runs with fewer k-points, on the structure to which parallel spins first relaxed. With the two compared states relaxed and with the full k-points, the best other state lies 9.5 meV per Pu higher. The gap depends on the magnetic order: on the k-points of the final runs in r²SCAN, an order with opposed spins at +9.5 meV per Pu has a gap of about 0.4 eV, where the given order has none. The list leaves out further states, from +11.1 up.", "Parallel spins gain 62 meV per Pu by a distortion that changes the crystal's symmetry, to which an opposed order led. Much of that gain may come from another filling of the f orbitals, and not from the atoms' moves.", "A distortion to a lower symmetry shifts atoms by up to 0.01 Å, which is averaged out in the structure that is given.", "Another order, which lay 30 meV per Pu below parallel spins in the rougher runs, has no final run on this state's structure. So their lead may be smaller.", "The list is from before parallel spins gained 62 meV per Pu, so its differences hold much of that gain, and aren't couplings of the spins.", "It is a half-metal, with its gap in the minority spin. DFT can miss strong correlation in the 5f bands of plutonium, so the real states at the Fermi level may be quite different.", "The ground state's bands, in r²SCAN, touch or overlap only slightly, and that functional can close a real gap.", "Spin–orbit coupling takes the ground state's density of states at the Fermi level from 0.13 to 0.05 per eV per atom."]}}